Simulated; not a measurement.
{"property": "segregation of a dopant, solute or vacancy to a planar fault", "host": "Ru", "host_structure": "fcc", "fault": "coherent twin boundary on (1 1 1)", "guest": "Mn on a site of Ru", "series": ["Guests on sites of Ru at the coherent twin boundary on (1 1 1) in fcc Ru"], "definition": "A segregation energy is that of the cell with the guest at a site, less that with it at the reference, 8.7 Å from the fault's middle. A negative one means that the fault binds the guest.", "method": "r²SCAN, with plane waves and PAW, in a fixed periodic cell of 192 sites, in which the faults lie 17 Å apart and the guest 9.3 Å from its images. The learned potential PET-MAD, which knows no charge, relaxed 15 starts, with the guest or its neighbours pushed off each site. r²SCAN relaxed every atom, from each ideal site, keeping each start's symmetry. The plane waves faded out smoothly about a cutoff of 480 eV, with Gaussian smearing of 0.2 eV, and energies are taken to zero width. It was relaxed on 4×4×1 k-points, and its energy is on 7×7×2. The DFT code's search for lower electronic states ran on each final structure, on the coarser mesh, and included magnetic ones. PBEsol and RPBE repeated the main sites as single points on r²SCAN's structures, at 360 and 360 eV. The structures were scaled by 0.996 for PBEsol and 1.012 for RPBE, which brings the pure host to that functional's own volume. There is no spin–orbit coupling, and no vibration or temperature. Neighbours are listed out to 3.27 Å, or to 1.22 times the nearest one's distance if that is more.", "known_errors": "No segregation energy has been checked directly. The changes that they imply in an intrinsic fault's energy missed their check against four measured alloys of Cu and Ag, with 5 to 10% of solute: all fell, as measured, but the median error was 75% (8 mJ/m²), and the three of Cu fell too far. Wider or longer cells, or denser k-meshes, moved the energies of ten substitutional solutes in nonmagnetic elemental metals by 0.005 eV (5%) on average, and at most by 0.02. Larger cells weren't tried in compounds. A search with three times the starts and no symmetry changed one of 13 cases drawn at random, none of them an interstitial, by over 0.01 eV. That was Ni in TiN, by 0.06, which can leave its site in several directions. A metal's expansion is an estimate, corrected by the finer mesh's stress and a guessed stiffness, and can differ by 0.05 Å from its relaxed structure's.", "doubts": ["Some of these results are doubtful; see the notes after them."], "segregation_energy_on_the_site_nearest_the_fault's_middle_eV": {"r2SCAN": 0.068, "PBEsol": -0.036, "RPBE": 0.03}, "agreement": "The methods disagree on the sign. They span 0.104, or 233% of their mean size.", "lowest_site_near_the_fault": {"height_ang": -4.36, "segregation_energy_eV": {"r2SCAN": -0.07, "PBEsol": -0.037, "RPBE": -0.048}}, "sites": [{"height_ang": 0.0, "segregation_energy_eV": {"r2SCAN": 0.068, "PBEsol": -0.036, "RPBE": 0.03}, "r2SCAN": {"without_the_guest": {"stacking": "hexagonal", "neighbours_ang": "6 Ru at 2.638, 6 Ru at 2.677", "bader_charge_e": 0.01}, "neighbours_ang": "6 Ru at 2.667, 6 Ru at 2.675", "move_off_the_site_ang": 0.0, "bader_charge_e": 0.71, "moment_muB": 3.18, "segregation_on_the_coarser_mesh_eV": 0.084}}, {"height_ang": -2.14, "segregation_energy_eV": {"r2SCAN": 0.031, "PBEsol": -0.028, "RPBE": 0.008}, "r2SCAN": {"without_the_guest": {"stacking": "cubic", "neighbours_ang": "3 Ru at 2.638, 6 Ru at 2.677, 3 Ru at 2.709", "bader_charge_e": 0.0}, "neighbours_ang": "3 Ru at 2.651, 9 Ru at 2.698", "move_off_the_site_ang": 0.03, "bader_charge_e": 0.7, "moment_muB": 3.21, "segregation_on_the_coarser_mesh_eV": 0.046}}, {"height_ang": -4.36, "segregation_energy_eV": {"r2SCAN": -0.07, "PBEsol": -0.037, "RPBE": -0.048}, "r2SCAN": {"without_the_guest": {"stacking": "cubic", "neighbours_ang": "3 Ru at 2.661, 6 Ru at 2.677, 3 Ru at 2.709", "bader_charge_e": -0.01}, "neighbours_ang": "9 Ru at 2.693, 3 Ru at 2.723", "move_off_the_site_ang": 0.01, "bader_charge_e": 0.72, "moment_muB": 3.35, "segregation_on_the_coarser_mesh_eV": -0.066}}, {"height_ang": -6.53, "segregation_energy_eV": {"r2SCAN": 0.006}, "r2SCAN": {"without_the_guest": {"stacking": "cubic", "neighbours_ang": "3 Ru at 2.661, 6 Ru at 2.677, 3 Ru at 2.682", "bader_charge_e": 0.01}, "neighbours_ang": "3 Ru at 2.675, 9 Ru at 2.693", "move_off_the_site_ang": 0.0, "bader_charge_e": 0.71, "moment_muB": 3.23, "segregation_on_the_coarser_mesh_eV": 0.006}}, {"height_ang": -8.72, "role": "the reference", "stands_at_eV": 0.0, "r2SCAN": {"without_the_guest": {"stacking": "cubic", "neighbours_ang": "6 Ru at 2.677, 6 Ru at 2.682", "bader_charge_e": 0.0}, "neighbours_ang": "12 Ru at 2.696", "move_off_the_site_ang": 0.0, "bader_charge_e": 0.71, "moment_muB": 3.3}}], "change_in_the_fault's_energy_for_each_percent_of_those_sites_mJ_per_m2": {"about": "It's an estimate for dilute guests spread at random, with no segregation. One part sums the energies on the 5 atomic planes of Ru nearest the fault, and is uncertain by about 0.8, from the reference alone. The other is from the fault's own stress, as each per cent changes the lattice by +0.003%, taken as alike along all axes.", "r2SCAN": -0.4, "its_parts": {"from_the_sites": -0.3, "from_the_lattice": -0.1}}, "relaxation_volume_at_the_reference_from_the_cell's_pressure_r2SCAN_ang3": 0.1, "clean_fault_r2SCAN": {"energy_mJ_per_m2": -252, "expansion_along_the_normal_ang": -0.04, "volume_for_each_site_ang3": 13.53}, "perfect_crystal_r2SCAN": {"space_group": "Fm-3m (225)", "unstrained_cell_to_which_the_indices_refer": {"a_ang": 3.786, "b_ang": 3.786, "c_ang": 3.786, "alpha": 90.0, "beta": 90.0, "gamma": 90.0}, "bulk_modulus_at_fixed_shape_and_sites_GPa": 332}, "structures_r2SCAN": {"about": "The atoms are those nearest the guest, in Å from it, with z along the fault's normal.", "cell_ang": [[8.031, -4.636, 0.0], [0.0, 9.273, 0.0], [0.0, 0.0, 34.883]], "at_a_height_of_0.0_ang": ["Mn 0.000 0.000 0.000", "Ru 1.331 2.312 0.000", "Ru 2.667 -0.003 0.000", "Ru -1.337 -2.308 0.000", "Ru 1.337 -2.308 0.000", "Ru -2.667 -0.003 0.000", "Ru -1.331 2.312 0.000", "Ru -1.354 0.782 -2.170", "Ru -1.354 0.782 2.170", "Ru 0.000 -1.563 -2.170", "Ru 0.000 -1.563 2.170", "Ru 1.354 0.782 -2.170", "Ru 1.354 0.782 2.170", "Ru -2.671 -1.542 -2.134", "Ru -2.671 -1.542 2.134", "Ru 2.671 -1.542 -2.134", "Ru 2.671 -1.542 2.134", "Ru 0.000 3.085 -2.134", "Ru 0.000 3.085 2.134", "Ru 4.011 0.775 -2.133", "Ru 4.011 0.775 2.133", "Ru -2.677 3.086 -2.133", "Ru -2.677 3.086 2.133", "Ru -1.334 -3.861 -2.133", "Ru -1.334 -3.861 2.133", "Ru 1.334 -3.861 -2.133", "Ru 1.334 -3.861 2.133", "Ru 2.677 3.086 -2.133", "Ru 2.677 3.086 2.133", "Ru -4.011 0.775 -2.133"], "at_the_reference": ["Mn 0.000 0.000 0.000", "Ru 1.348 2.334 0.000", "Ru 2.695 0.000 0.000", "Ru -1.348 -2.334 0.000", "Ru 1.348 -2.334 0.000", "Ru -2.695 0.000 0.000", "Ru -1.348 2.334 0.000", "Ru 1.347 0.778 -2.204", "Ru -1.347 -0.778 2.204", "Ru 1.347 -0.778 2.204", "Ru 0.000 -1.556 -2.204", "Ru 0.000 1.556 2.204", "Ru -1.347 0.778 -2.204", "Ru 2.666 1.539 2.182", "Ru -2.666 -1.539 -2.182", "Ru 0.000 -3.079 2.182", "Ru 2.666 -1.539 -2.182", "Ru -2.666 1.539 2.182", "Ru 0.000 3.079 -2.182", "Ru 1.335 0.771 4.358", "Ru -1.335 -0.771 -4.358", "Ru 0.000 -1.541 4.358", "Ru 1.335 -0.771 -4.358", "Ru -1.335 0.771 4.358", "Ru 0.000 1.541 -4.358", "Ru 4.015 2.318 0.000", "Ru 0.000 4.636 0.000", "Ru 4.015 -2.318 0.000", "Ru -4.011 -0.774 2.194", "Ru 2.676 3.087 -2.194"]}, "notes_on_the_results": {"doubts": ["In PBEsol the largest moments at the main sites are 2.32, 1.93, 2.11 and 2.42 μB, unlike r²SCAN's, so its energies are of another magnetic state."]}, "run_times": ["r²SCAN relaxation of the perfect crystal, in the DFT code (1 atoms): 14 s on 8 vCPUs (AMD EPYC).", "r²SCAN relaxation of a fault, with single points of it and of the perfect crystal, in the DFT code (16 atoms): 452 s on 16 vCPUs (AMD EPYC).", "a search of a guest's sites and forms on the learned potential PET-MAD (192 atoms): 79 s on 16 vCPUs (AMD EPYC).", "r²SCAN runs of the wide cell without a guest, in the DFT code, 2 runs (192 atoms): 161 to 582 s each on 16 vCPUs (AMD EPYC, Intel Xeon).", "r²SCAN relaxation and single point of a guest at one site, in the DFT code, 3 runs (192 atoms): 1,620 to 3,326 s each on 32 vCPUs (AMD EPYC, AMD EPYC 9755).", "r²SCAN relaxation and single point of a guest at one site, in the DFT code (192 atoms): 95 s on one H100.", "r²SCAN relaxation and single point of a guest at one site, in the DFT code (192 atoms): 1,997 s on 16 vCPUs (Intel Xeon).", "PBEsol search for the perfect crystal's volume, in the DFT code (1 atoms): 8 s on 8 vCPUs (AMD EPYC).", "PBEsol single points on r²SCAN's structures, in the DFT code, 4 runs (192 atoms): 501 to 2,000 s each on 16 vCPUs (AMD EPYC, Intel Xeon).", "RPBE search for the perfect crystal's volume, in the DFT code (1 atoms): 7 s on 8 vCPUs (AMD EPYC).", "RPBE single points on r²SCAN's structures, in the DFT code, 4 runs (192 atoms): 1,114 to 2,885 s each on 16 vCPUs (AMD EPYC, Intel Xeon)."]}